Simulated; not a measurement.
{"reaction": "AsH2Et → AsH + C2H6", "what": "Reductive elimination of H–Et from ethylarsine, in the gas", "ligands": {"Et": "ethyl"}, "about": "Each species is calculated as one uncharged molecule in vacuum, in its lowest form found, whatever its form in a real solid, liquid or vapour. Molecules are chosen to fill series, and some have never been made.", "series": ["Reductive elimination of H–Et from MH2Et, in the gas", "Reductive elimination of H–X from AsH2X, in the gas"], "method": {"program": "The DFT code, in Gaussian basis sets, with all electrons and scalar relativity (X2C).", "structures": "Shapes, conformers and spins were searched with the learned potential OrbMol-v2. The lowest few of each spin were then relaxed in PBE0-D3(BJ), which also gave the harmonic vibrations. That used x2c-TZVPPall on C and H, and the energies' basis on other atoms.", "energies": "Single points on those structures, each with a search for lower electronic states, in x2c-TZVPPall (quadruple zeta from K on) with added diffuse functions, and with no counterpoise correction. Open shells are unrestricted, and so is a singlet where that lowers it. Each species has the spin that is lowest in ωB97M-V, which is the main method. ωB97M(2) is a double hybrid.", "CCSD(T)": "On restricted Hartree–Fock orbitals, in x2c-TZVPPall, plus MP2's change on going to x2c-QZVPPall with added diffuse functions. Hf to Hg instead have cc-pwCVTZ-PP and cc-pwCVQZ-PP, with core potentials. The valence is correlated, with any shells just under it, and the rest is frozen. It isn't extrapolated to a complete basis.", "thermal_terms": "An ideal gas at 1 bar, of rigid rotors with PBE0-D3(BJ)'s unscaled harmonic vibrations. The entropy of modes under about 100 cm⁻¹ is damped by Grimme's formula. Only one conformer counts, so entropies and free energies of floppy molecules are rough. All the methods share these terms, and the spin–orbit shift.", "charges_and_bond_orders": "Intrinsic charges and spin populations come from the DFT code's own form of intrinsic atomic orbitals, and bond orders are Wiberg–Mayer indices in similar orbitals.", "spin_orbit_coupling": "Only degenerate radicals' first-order lowering is counted, from their PBE0 orbitals, or for a free atom from the DFT code's built-in PBE atom."}, "check_against_measurements": "This reaction counts as unchecked, as the check had too few cases like it. On 16 measured enthalpies of reductive elimination (of H2, CH4, SiH4 or a halogen, mostly from groups 13 and 14), ωB97M-V is off by a mean of 11 kJ/mol (3.7%), and passes the marks that were set beforehand.", "check_of_the_search": "Of 139 random reactions that were searched again, with 2.5 times the effort and other random starts, 0 of 263 species and 2 of 32 saddles came out over 4 kJ/mol lower. The largest fall in a barrier was 41 kJ/mol (13%). The reaction enthalpies moved by a mean of 0.1 kJ/mol (0.04%). That leaves out 1 whose repeat hadn't ended.", "products_less_reactants": {"enthalpy_at_298_K_kJ_per_mol": {"ωB97M-V": 119.8, "PBE0-D3(BJ)": 126.1, "r²SCAN-D4": 122.1, "ωB97M(2)": 127.7, "CCSD(T)": 120.8}, "agreement": "The 5 values agree on its sign. They span 8 kJ/mol, or 7% of ωB97M-V's.", "its_parts_kJ_per_mol": {"ωB97M-V electronic energy": 119.7, "spin–orbit shift": -0.7, "PBE0-D3(BJ) zero-point energy": -4.1, "heating to 298 K": 5.0}, "PBE0-D3(BJ)_entropy_at_298_K_J_per_mol_K": 133, "ωB97M-V_Gibbs_energy_at_1_bar_kJ_per_mol": {"298 K": 80, "500 K": 53, "700 K": 27}, "D3(BJ)_dispersion's_part_of_PBE0's_value_kJ_per_mol": 7.9}, "barrier": {"path": "One step, in the reactant's spin, in which a hydrogen moves from the centre to the ligand, which leaves. No other mechanism was searched, and one may be faster. No saddle in the product's spin was searched, nor the crossing to it, so the real rate may be higher or lower by powers of ten.", "search": "It's the lowest found in 16 tries with the learned potential OrbMol-v2, refined in PBE0-D3(BJ). It was followed downhill to both sides in PBE0-D3(BJ) too.", "check_against_measurements": "This reaction counts as unchecked, as the check had too few cases like it. A check on 9 measured activation energies (of β-hydride elimination from alkyls of B, Al and Ga, and of the decay of SiH4, Si2H6 and GeH4) missed its marks, as only 5 gave a saddle in PBE0. With ωB97M-V added for such saddles, 9 of the same cases give one, and ωB97M-V is off by a mean of 10 kJ/mol (6.3%), and most on Si2H6, whose saddle lies under its products. Its changes between like molecules are 83% off, and too few are clear for a verdict.", "notes": ["The saddle is a singlet, and leads to products of that spin or to their complex. Reaching the triplet product needs a change of spin, and a saddle in that spin may lie lower."], "from_the_separate_reactants_to_the_saddle_without_tunnelling": {"enthalpy_at_298_K_kJ_per_mol": {"ωB97M-V": 198.4, "PBE0-D3(BJ)": 198.5, "r²SCAN-D4": 198.8, "ωB97M(2)": 202.7, "CCSD(T)": 202.4}, "agreement": "The 5 values agree on its sign. They span 4 kJ/mol, or 2% of ωB97M-V's.", "its_parts_kJ_per_mol": {"ωB97M-V electronic energy": 203.1, "spin–orbit shift": 0.0, "PBE0-D3(BJ) zero-point energy": -4.4, "heating to 298 K": -0.3}, "PBE0-D3(BJ)_entropy_at_298_K_J_per_mol_K": 7, "ωB97M-V_Gibbs_energy_at_1_bar_kJ_per_mol": {"298 K": 196, "500 K": 195, "700 K": 195}, "D3(BJ)_dispersion's_part_of_PBE0's_value_kJ_per_mol": 0.3}, "saddle_in_PBE0-D3(BJ)": {"imaginary_wavenumber_cm⁻¹": 208, "breaking": [{"bond": "As–H", "length_Å": 1.659, "order": 0.45}, {"bond": "As–C", "length_Å": 2.362, "order": 0.52}], "forming": [{"bond": "C–H", "length_Å": 1.264, "order": 0.51}], "moving_hydrogen's_intrinsic_charge_e": 0.17, "centre's_intrinsic_charge_e": -0.17, "atoms_Å": "As 0.000 0.000 0.000; H 0.116 1.149 0.993; H -1.425 0.691 -0.495; C -1.116 0.768 -2.793; C -1.148 1.464 -1.456; H -0.101 0.478 -3.059; H -1.733 -0.133 -2.785; H -1.508 1.428 -3.571; H -0.392 2.226 -1.316; H -2.124 1.926 -1.260"}}, "rates": {"method": "Transition-state theory for this one path, with no tunnelling or recrossing. It's capped where the step or its reverse would outrun the collisions of hard spheres 5 Å across. No saddle in the product's spin was searched, nor the crossing to it, so the real rate may be higher or lower by powers of ten. It's the forward rate alone, in the high-pressure limit, so a small molecule at a reactor's pressure can be far slower, and a surface far faster. The rates aren't checked against measurements, and an error of 10 kJ/mol changes one 8-fold at 300 °C. The methods share their entropies, whose error can be tenfold too, and isn't in the spread.", "200 °C": {"log10_of_the_rate_per_s": {"ωB97M-V": -8.6, "PBE0-D3(BJ)": -8.6, "r²SCAN-D4": -8.6, "ωB97M(2)": -9.1, "CCSD(T)": -9.0}, "spread_across_methods_in_powers_of_ten": 0.5, "in_ωB97M-V": {"set_by": "the saddle", "ΔH_kJ_per_mol": 197, "log10_of_the_prefactor_of_exp(−ΔH/RT)_per_s": 13.2}}, "300 °C": {"log10_of_the_rate_per_s": {"ωB97M-V": -4.7, "PBE0-D3(BJ)": -4.7, "r²SCAN-D4": -4.7, "ωB97M(2)": -5.1, "CCSD(T)": -5.1}, "spread_across_methods_in_powers_of_ten": 0.4, "in_ωB97M-V": {"set_by": "the saddle", "ΔH_kJ_per_mol": 197, "log10_of_the_prefactor_of_exp(−ΔH/RT)_per_s": 13.2}}, "400 °C": {"log10_of_the_rate_per_s": {"ωB97M-V": -2.0, "PBE0-D3(BJ)": -2.0, "r²SCAN-D4": -2.0, "ωB97M(2)": -2.3, "CCSD(T)": -2.3}, "spread_across_methods_in_powers_of_ten": 0.3, "in_ωB97M-V": {"set_by": "the saddle", "ΔH_kJ_per_mol": 196, "log10_of_the_prefactor_of_exp(−ΔH/RT)_per_s": 13.2}}}, "species": [{"species": "AsH2Et", "name": "ethylarsine", "formula": "C2H7As", "spin": "singlet", "starts_relaxed": {"by the learned potential": 24, "by DFT, until clearly higher": 2}, "in_PBE0-D3(BJ)": {"bonds_to_the_centre": [{"ligand": "H", "count": 2, "distances_Å": {"As–H": 1.522}, "bond_order": 0.98, "relaxed_force_constant_N_per_m": 277, "ligand's_intrinsic_charge_e": -0.03}, {"ligand": "Et", "count": 1, "distances_Å": {"As–C": 1.975}, "bond_order": 0.99, "relaxed_force_constant_N_per_m": 232, "ligand's_intrinsic_charge_e": -0.13}], "angles_degrees": {"C–As–H": [95], "H–As–H": [92]}, "centre's_charge_e": {"intrinsic": 0.2, "Bader": 0.81}, "dipole_moment_D": 1.07, "highest_filled_level_eV": -7.18, "orbital_gap_eV": 6.88, "zero_point_energy_kJ_per_mol": 213.2, "entropy_at_298_K_J_per_mol_K": 302, "strongest_harmonic_infrared_bands_[cm⁻¹,km/mol]": [[2173, 99], [2185, 118], [3038, 35], [3107, 27], [3130, 24]], "atoms_Å": "As 0.000 0.000 0.000; H 0.257 -1.500 0.031; H -1.254 -0.189 -0.842; C -2.005 -1.012 1.938; C -0.950 0.056 1.730; H -1.571 -2.011 1.877; H -2.786 -0.947 1.178; H -2.483 -0.913 2.917; H -1.380 1.058 1.797; H -0.172 -0.001 2.495"}}, {"species": "AsH", "name": "arsenic monohydride", "formula": "HAs", "spin": "triplet", "⟨S²⟩_in_ωB97M-V": 2.004, "spins_tried": ["singlet", "triplet"], "starts_relaxed": {"by the learned potential": 18, "by DFT, until clearly higher": 2}, "in_PBE0-D3(BJ)": {"bonds_to_the_centre": [{"ligand": "H", "count": 1, "distances_Å": {"As–H": 1.528}, "bond_order": 1.0, "relaxed_force_constant_N_per_m": 274, "ligand's_intrinsic_charge_e": -0.01}], "centre's_charge_e": {"intrinsic": 0.01, "Bader": 0.28}, "centre's_intrinsic_spin_population": 2.05, "dipole_moment_D": 0.14, "highest_filled_level_eV": -6.99, "orbital_gap_eV": 4.14, "zero_point_energy_kJ_per_mol": 12.9, "entropy_at_298_K_J_per_mol_K": 208, "strongest_harmonic_infrared_bands_[cm⁻¹,km/mol]": [[2162, 119]], "atoms_Å": "As 0.000 0.000 0.000; H -1.428 -0.419 0.349"}}, {"species": "C2H6", "name": "ethane", "formula": "C2H6", "smiles": "CC", "spin": "singlet"}], "run_times": ["search over shapes, conformers and spins, with the learned potential OrbMol-v2, 3 runs (2 to 10 atoms): 12 to 87 s each on 4 vCPUs (AMD EPYC, Intel Xeon).", "PBE0-D3(BJ) relaxations and vibrations, in the DFT code, 3 runs (2 to 10 atoms): 11 to 38 s each on 4 vCPUs (AMD EPYC).", "single points in four functionals, with PBE0's charges and bond orders, in the DFT code, 4 runs (2 to 10 atoms): 10 to 103 s each on 4 vCPUs (AMD EPYC).", "CCSD(T) in a triple-zeta basis, and MP2 in a quadruple-zeta one, in the DFT code, 2 runs (10 atoms): 16 to 38 s each on 8 vCPUs (AMD EPYC).", "CCSD(T) in a triple-zeta basis, and MP2 in a quadruple-zeta one, in the DFT code, 2 runs (2 to 8 atoms): 4 to 8 s each on 4 vCPUs (AMD EPYC).", "search for the saddle point, with the learned potential OrbMol-v2 (10 atoms): 92 s on 4 vCPUs (AMD EPYC).", "PBE0-D3(BJ) saddle search and vibrations, in the DFT code (10 atoms): 150 s on 4 vCPUs (AMD EPYC)."]}